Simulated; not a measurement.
{"formula": "Ca2Pb", "space_group": "Pnma", "property": "point defect", "of": {"defect": "Pb vacancy"}, "method": {"name": "r²SCAN supercell at one k-point, searched from several starting structures in PBEsol, corrected for its size, and set against HSE06's band edges", "program": "VASP 6.6.1, with our DFT code for the band edges and the permittivity, and pydefect 0.10.1 for the correction"}, "notes": ["The remaining notes are on the crystal's structure and ground state.", "The ground state's two gaps alone don't show whether spin–orbit coupling has inverted the bands.", "Without spin–orbit coupling, the gap in r²SCAN of a compound of Pb, Bi or Po can be far wider than the real one, as it is in PbTe and Bi₂Te₃.", "With spin–orbit coupling a gap in r²SCAN is usually too narrow, unless the bands are inverted, so it needn't be nearer the real one than the gap without."], "caution": "Some of these results are doubtful; see the notes after them.", "values": {"host_band_gap_eV": 0.36, "stable_charges": [1, 0], "transition_levels": [{"charges": "+1/0", "above_valence_band_eV": 0.21, "below_conduction_band_eV": 0.15}], "formation_energy_with_fermi_level_at_valence_band_top_eV": {"+2": 0.7, "+1": 0.58, "0": 0.79, "-2": 2.43}, "formation_energy_with_fermi_level_in_mid_gap_eV": 0.76, "growth_for_these_energies": {"favours_the_defect": "most", "chemical_potentials_from_elements_at_0_K_eV": {"Pb": -2.15}, "in_equilibrium_with": ["elemental Ca"]}, "opposite_growth": {"chemical_potentials_from_elements_at_0_K_eV": {"Pb": -0.47}, "in_equilibrium_with": ["solid CaPb from the Materials Project"], "adds_to_formation_energy_eV": 1.68}, "unpaired_electrons": {"+1": 1, "0": 2}}, "structure": {"cell": {"a": 7.991, "b": 5.111, "c": 9.581}, "sites": [["Ca", "4c", 0.021, 0.25, 0.184], ["Ca", "4c", 0.1575, 0.25, 0.5717], ["Pb", "4c", 0.2507, 0.25, 0.8928]], "relaxed_in": "r²SCAN", "starting_structure": "a calculated one from the Materials Project"}, "ground_state": {"method": "r²SCAN", "program": "our DFT code", "energy_above_hull_meV_per_atom": 0, "magnetic_order": "none"}, "notes_on_the_results": {"notes": ["Charges from +2 to −2 were calculated, in a supercell of 48 atoms whose images lie 12.5 Å apart. There, at one mean-value k-point, away from Γ, VASP relaxed twelve defect structures with PBEsol, and then, with r²SCAN, the best at each charge that the defect held. A relaxation stops, often at its first step in the second functional, once it is predicted to gain under 4 meV more in the first or 8 meV in the second, and that gain is counted. One that runs out of steps may have up to 50 meV left. The size correction (after Kumagai and Oba) uses a static permittivity of 23 to 28 by axis, from our DFT code's perturbation theory with r²SCAN. That functional gives this crystal a direct gap of only 0.31 eV, so the permittivity is a rough one, from a coarse k-mesh that avoids the points of high symmetry.", "Aligned by the mean electrostatic potential, HSE06's valence-band top lies 0.02 eV below r²SCAN's, and its conduction-band bottom 0.03 eV above r²SCAN's, whose gap is 0.32 eV with the supercell's settings. These values leave out spin–orbit coupling, which narrows the ground state's gap by 0.12 eV. Unless it is said below, a deep level stays put while those edges move, so its depth changes by that edge's shift.", "No negative state was found to be stable in the gap (though the crossing (0/−2) lies only 0.46 eV inside the conduction band).", "At a charge of 0, with two unpaired electrons and 64% of the atoms' spin on seven Ca, its 9 nearest Ca (at first 3.16 to 3.72 Å away) move by up to 0.2 Å outwards and 0.4 Å inwards. At a charge of +1, with one unpaired electron and 52% of the atoms' spin on five Ca, its 9 nearest Ca (at first 3.16 to 3.72 Å away) move by up to 0.2 Å outwards and 0.2 Å inwards.", "At a charge of −2, where it isn't stable, the last carriers may be the band's own, which only so small a cell holds near the defect. Each charge's spin was chosen at a k-point that splits degenerate levels, and in PBEsol unless another came close there, so a higher one may be the true one."], "on_the_method": {"known_error": "This sort of defect wasn't checked systematically, but donors' levels deeper than 0.1 eV were 0.4 eV from measured ones on average, and anion vacancies' 0.6 eV; formation energies were 0.5 eV off for Schottky and Frenkel pairs, nearly all in halides, and a like calculation of neutral oxygen vacancies was 0.8 eV off."}}, "run_times": {"this_property": ["Our DFT code, r²SCAN single point (12 atoms, 24 k-points): 11 s on 4 vCPUs (AMD EPYC).", "Our DFT code, HSE06 single point with band energies (12 atoms, 54 k-points, bands at 3 k-points): 3.8 min on 16 vCPUs (AMD EPYC).", "Our DFT code, r²SCAN single point with band energies (12 atoms, 54 k-points, bands at 4 k-points): 16 s on 4 vCPUs (AMD EPYC).", "Our DFT code, r²SCAN DFPT permittivity and Born charges with their ground state (12 atoms, 45 k-points): 4.2 min on 16 vCPUs (AMD EPYC).", "Our DFT code, r²SCAN DFPT Γ-point phonons with their ground state (12 atoms, 45 k-points): 14 min on 16 vCPUs (AMD EPYC).", "pydefect, finite-size charge corrections, 12 runs: 2 to 3 s each on 4 vCPUs (AMD EPYC), summing to 30 s.", "Its runs, timed or not, include those on the perfect crystal, and any on an element, but not those behind its hull of competing phases."]}}